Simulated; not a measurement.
{"film": "amorphous Si₄O₅N₂", "guest": "Zn", "charge": "0", "method": "Plane-wave PAW DFT in our DFT code, at Γ, in fixed periodic cells with one added atom of the guest. Many starts were proposed by a learned potential, and r²SCAN found every structure here, with a cutoff of 330 eV, coarse grids and a held total spin. Energies are single points at those structures, with a free spin and the program's search for lower electronic states, in r²SCAN, r²SCAN+rVV10 and PBEsol at 570 eV, and in HSE06 and DD-PBE0 at 510 eV. (The cutoffs are smooth, and the program's warnings quote their upper ends, 10% higher.) Another method may prefer another site, spin or path than r²SCAN's. DD-PBE0 is PBE0 with 1/ε∞ of exact exchange, here 0.39. A full shell with a wide gap was tested for a magnetic state only in r²SCAN. There is no spin–orbit coupling, and no thermal or zero-point term. A cell's highest filled and lowest empty Kohn–Sham levels are given where they lie at the guest, shifted for its images, which can put them outside the gap.", "cells": "The film is modelled by 6 periodic cells, with no surface, which were chosen from 32 for a low energy, a wide gap and few dangling bonds. First learned NEP potentials quenched them from the melt at a median rate of about 4 K/ps and a chosen density, with springs against gas molecules, and the learned PET-MAD-S 1.6 annealed those. r²SCAN, in an earlier build of our DFT code, then aged each by keeping whichever of over 100 local disturbances lowered it, and r²SCAN+rVV10 relaxed it to zero stress. This record uses 2 of them.", "check_against_measurements": "This film and charge haven't been checked. In the method's main check, which it missed, singly charged ions' barriers in SiO₂ and As₂Se₃ were about a quarter too low. Six looser comparisons were from 56% too low to 31% too high, and four disputed or doubtful measurements were missed by factors of 2 to 9.", "known_errors": "Cells' barriers scatter by a median 21% of their mean. A missed chain leaves a barrier too high, and a missed site too low. Searched twice as hard from another seed, 11 barriers under 2.8 eV moved by a mean of 7% (37% at worst). Higher ones are usually too high: 11 moved by a mean of 12% (39% at worst), mostly downwards. The RPA, at r²SCAN's structures, differed from 113 full shells' barriers by a mean of 4%, and VASP's r²SCAN from 14 barriers by 1%. In cells four times as large, 9 barriers at charge +1 moved by a mean of 1.4%, and 3 other saddles weren't found again. Real films have rarer and deeper traps, and other defects, than a few small cells do.", "film_alone": {"atoms_in_a_cell": {"N": 20, "O": 50, "Si": 40}, "density_g_per_cm3": 2.5, "r²SCAN_permittivity_at_Γ_as_a_median_of_three_cells": {"static": 4.71, "optical": 2.55}, "gap_at_Γ_eV": {"r²SCAN": 4.7, "r²SCAN+rVV10": 4.6, "PBEsol": 4.09, "HSE06": 5.65, "DD-PBE0": 7.7}}, "definitions": "A cell's barrier is the highest top on the lowest chain of hops found that takes the guest from its lowest site to a site at least 10 Å away, and counts from the lowest site. The search, in r²SCAN, pulled the guest from the low sites in many directions, ran elastic bands between some of them, converged the saddles that mattered, and relaxed to both sides of each. The other methods were run only at the first site and r²SCAN's one or two highest tops, so they can miss their own highest. It's that atom's own barrier, with no field and no other defect. The charge is the whole cell's, and the barrier has no correction for its images. The film's strain energy is that of its atoms as they stand, with the guest taken away, over the untouched film. Its lasting change compares the last site with the first, each emptied and relaxed. Two of the film's atoms count as bonded up to 0.33 Å over their covalent radii's sum, unless both are Si, Ge, B or P and they share two or more N, O or C neighbours. A bond is listed as broken or made only if their distance also changes by over 0.5 Å, and a metal's contacts with metals, Si or Ge aren't listed.", "this_charge's_mean_energy_over_the_stablest_at_mid-gap_eV": {"r²SCAN": 0.0, "HSE06": 0.0}, "mean_barrier_eV": {"r²SCAN": 2.15, "r²SCAN+rVV10": 2.1, "PBEsol": 1.82, "HSE06": 2.25, "DD-PBE0": 2.41}, "methods_spread_percent_of_r²SCAN's": 27, "methods_agree_on_the_cells'_order": true, "rates": {"about": "log₁₀ of the rate a second of such a move, from each method's mean barrier, with an assumed prefactor of 10¹³ a second, no field, and the film and the charge unchanged. An error of 0.2 eV is 1.5 powers of ten at 400 °C.", "100 °C": {"r²SCAN": -16.0, "r²SCAN+rVV10": -15.4, "PBEsol": -11.6, "HSE06": -17.4, "DD-PBE0": -19.5, "r²SCAN's_slowest_and_fastest_cells": [-34.5, 2.4]}, "400 °C": {"r²SCAN": -3.1, "r²SCAN+rVV10": -2.7, "PBEsol": -0.6, "HSE06": -3.8, "DD-PBE0": -5.0, "r²SCAN's_slowest_and_fastest_cells": [-13.3, 7.1]}}, "by_cell": {"cell 1": {"search": "138 pulls and 5 bands met 40 sites and 5 converged saddles, in 2,083 force calls, until nothing was left to try.", "barrier_eV": {"r²SCAN": 0.78, "r²SCAN+rVV10": 0.74, "PBEsol": 0.63, "HSE06": 0.91, "DD-PBE0": 0.9}, "r²SCAN": {"lowest_site": {"film's_bonds_changed": "none", "neighbours_Å": "none (the nearest is O at 3.25)", "guest's_Bader_charge_e": 0.1, "cell's_moment_μB": 0, "highest_filled_level": {"over_the_film's_valence_edge_eV": 1.3, "share_on_the_guest": 0.78}, "film's_strain_energy_eV": 0.01, "atoms_within_3.6_Å_of_the_guest_xyz": "O -0.99 0.85 -2.98; O 2.32 0.24 2.30; O -1.07 -3.11 -0.54; O 1.58 -2.83 -1.01; O -2.55 1.96 -1.20; O -2.00 2.55 1.22; O -2.69 -1.84 1.18; N 2.95 1.90 0.01; Si 3.36 0.58 1.08"}, "highest_top": {"distance_from_the_lowest_site_Å": 10.3, "film's_bonds_changed_since_then": "none", "neighbours_Å": "none (the nearest is O at 2.63)", "guest's_Bader_charge_e": 0.13, "cell's_moment_μB": 0, "highest_filled_level": {"over_the_film's_valence_edge_eV": 2.44, "share_on_the_guest": 0.66}, "film's_strain_energy_eV": 0.17, "atoms_within_3.6_Å_of_the_guest_xyz": "O 2.23 0.15 1.38; N 0.36 2.68 0.39; O -1.42 -0.89 -2.17; O 1.47 -2.34 0.91; Si -2.64 -0.97 -1.14; O -2.99 0.46 -0.57; O -2.39 -2.01 0.05; Si 2.22 -1.37 1.91; O 0.27 1.56 2.86; Si -0.33 2.79 1.96; Si -0.21 3.35 -1.09; Si 3.50 0.62 0.51"}, "hops": [{"top_eV": 0.15, "neighbours_at_the_top_Å": "none (the nearest is O at 2.92)", "next_site_eV": 0.01, "neighbours_there_Å": "none (the nearest is O at 3.17)", "guest_moves_Å": 3.4, "film's_largest_move_Å": 0.0}, {"top_eV": 0.48, "neighbours_at_the_top_Å": "none (the nearest is N at 2.69)", "next_site_eV": 0.36, "neighbours_there_Å": "none (the nearest is N at 2.79)", "guest_moves_Å": 5.5, "film's_largest_move_Å": 0.1, "lesser_sites_passed": 1}, {"top_eV": 0.78, "neighbours_at_the_top_Å": "none (the nearest is O at 2.63)", "next_site_eV": 0.47, "neighbours_there_Å": "none (the nearest is O at 2.77)", "guest_moves_Å": 5.6, "film's_largest_move_Å": 0.2, "lesser_sites_passed": 1}], "film's_bonds_changed_at_the_end": "none", "lasting_change_in_the_film_eV": 0.0}}, "cell 2": {"search": "6 paths that a learned potential proposed, 1071 pulls (75 of them drawing together atoms of the film that had lost a bond) and 52 bands met 102 sites and 43 converged saddles, in 26,760 force calls, of which the last 14,062 gained little or nothing.", "barrier_eV": {"r²SCAN": 3.52, "r²SCAN+rVV10": 3.45, "PBEsol": 3.01, "HSE06": 3.6, "DD-PBE0": 3.91}, "r²SCAN": {"lowest_site": {"film's_bonds_changed": {"broken": {"Si–N": 1, "Si–O": 1}, "made": {"Si–O": 1}}, "neighbours_Å": "N 1.97, Si 2.38, O 2.41, O 2.42", "guest's_Bader_charge_e": 0.76, "cell's_moment_μB": 0, "film's_strain_energy_eV": 3.0, "atoms_within_3.6_Å_of_the_guest_xyz": "N -0.15 1.65 -1.05; Si 0.33 -2.00 1.25; O 1.54 1.50 1.08; O -2.38 -0.33 0.31; Si 1.08 2.47 -0.17; O 2.84 -0.52 0.50; Si -2.56 -1.30 -1.04; O -0.91 -2.17 2.30; O -1.91 -2.66 -0.39; Si 2.81 0.64 1.61; O 2.43 -1.63 -1.70; O -0.87 0.15 3.36; N 0.70 -3.40 0.28; Si -0.94 2.41 -2.38"}, "highest_top": {"distance_from_the_lowest_site_Å": 4.9, "film's_bonds_changed_since_then": {"broken": {"Si–O": 1}, "made": {"Si–N": 1, "Si–O": 1}}, "neighbours_Å": "O 2.45", "guest's_Bader_charge_e": 0.17, "cell's_moment_μB": 0, "highest_filled_level": {"over_the_film's_valence_edge_eV": 2.04, "share_on_the_guest": 0.57}, "film's_strain_energy_eV": 0.58, "atoms_within_3.6_Å_of_the_guest_xyz": "O 2.09 1.24 0.30; O 0.09 2.53 -0.53; N -1.04 -2.34 0.64; O -2.04 -1.07 -1.43; Si 1.63 2.17 -0.95; O 0.84 -1.54 2.28; Si -1.29 -2.46 -1.07; O -1.53 -0.18 2.66; Si -2.04 -1.49 1.82; Si 0.47 -2.79 1.32; O -0.74 0.76 -3.02; O -1.40 2.23 1.88; N 0.20 -2.65 -1.91; Si -0.48 3.11 0.88; N 1.94 1.27 -2.36; Si -2.09 -0.07 -2.69; O 1.66 -3.05 0.25; Si 1.92 -2.66 -1.33"}, "hops": [{"top_eV": 2.1, "neighbours_at_the_top_Å": "N 1.90, Si 2.36", "next_site_eV": 0.52, "neighbours_there_Å": "N 1.83, Si 2.21", "guest_moves_Å": 1.4, "film's_largest_move_Å": 1.5, "lesser_sites_passed": 1}, {"top_eV": 3.52, "neighbours_at_the_top_Å": "O 2.45", "next_site_eV": 2.41, "neighbours_there_Å": "none (the nearest is O at 2.68)", "guest_moves_Å": 7.9, "film's_largest_move_Å": 1.2}, {"top_eV": 2.9, "neighbours_at_the_top_Å": "O 2.15, Si 2.38, O 2.41", "next_site_eV": 2.81, "neighbours_there_Å": "O 2.37, Si 2.45", "guest_moves_Å": 3.4, "film's_largest_move_Å": 0.3}], "film's_bonds_changed_at_the_end": {"broken": {"Si–O": 1}, "made": {"Si–N": 1, "Si–O": 1}}, "lasting_change_in_the_film_eV": -0.94}}}, "run_times": ["further relaxations at one charge, in r²SCAN at the searches' cutoff, in our DFT code, 2 runs (111 atoms): 981 to 1,262 s each on 8 vCPUs (AMD EPYC 9755, Intel Xeon).", "a stretch of the search for hops, in r²SCAN at the searches' cutoff, in our DFT code, 4 runs (111 atoms): 780 to 7,273 s each on 16 vCPUs (AMD EPYC, AMD EPYC 9R45, Intel Xeon, Intel Xeon 6975P-C).", "single points in r²SCAN, with the search for lower states, in our DFT code, 5 runs (110 to 111 atoms): 44 to 835 s each on 8 vCPUs (AMD EPYC, Intel Xeon).", "single points in r²SCAN, then r²SCAN+rVV10, then PBEsol, with the search for lower states, in our DFT code, 4 runs (111 atoms): 91 to 193 s each on 8 vCPUs (AMD EPYC, Intel Xeon).", "single points in HSE06, then DD-PBE0, with the search for lower states, in our DFT code, 2 runs (111 atoms): 108 to 246 s each on 16 vCPUs (Intel Xeon).", "relaxations of the film with the guest taken out, in r²SCAN at the searches' cutoff, in our DFT code, 2 runs (110 atoms): 65 to 534 s each on 4 vCPUs (AMD EPYC, Intel Xeon).", "searches for saddles and their ends with a learned potential, and not DFT, 2 runs (111 atoms): 203 to 527 s each on one shared H100.", "saddles from proposed paths, in r²SCAN at the searches' cutoff, in our DFT code (111 atoms): 4,501 s on 8 vCPUs (Intel Xeon).", "a stretch of the search for hops, in r²SCAN at the searches' cutoff, in our DFT code (111 atoms): 1,589 s on one H100.", "bands that could complete a lower chain, in r²SCAN at the searches' cutoff, in our DFT code (111 atoms): 20 s on one H100.", "single points in HSE06, then DD-PBE0, with the search for lower states, in our DFT code, 2 runs (111 atoms): 15 to 16 s each on one H100."]}